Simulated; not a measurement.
{"formula": "Fe3InSn5", "space_group": "P6/mmm", "property": "Bader charges", "method": {"name": "r²SCAN, with Bader's analysis of the density", "program": "our DFT code", "known_error": "In our tests on over 100 crystals, our DFT code's and VASP's mean charges of an element differed by 0.01 e in the median, and by about 0.3 e at most, in perchlorates, where our DFT code's match a calculation with all the electrons."}, "notes": ["A Bader charge is not an oxidation state: in a salt it's usually smaller, and in an alloy it also counts how the atoms share the space.", "Our own script averages the atoms' charges, and gives any maximum of the density on a bond between two like atoms of a non-metal or metalloid to those atoms.", "Electrons between the atoms, as in an electride, count as an atom's unless the density has a maximum there.", "The values leave out spin–orbit coupling.", "The remaining notes are on the crystal's structure and ground state.", "r²SCAN puts the magnetic metals Cr, Fe and Co too low in energy beside many of their compounds, so one that has been made can seem unstable, most of all where that element is among its competing phases. r²SCAN puts grey tin, the reference for Sn, about 0.1 eV per atom too far below white tin, the metal (against the real difference in Mehl et al., arXiv:2010.07168). So a metal's formation energy can be about 0.1 eV too high for each Sn atom, as our fit to measured intermetallics also finds, with a wide scatter. That changes its energy above the hull only where elemental Sn is a competing phase.", "r²SCAN can give a metal moments that are too large, or that the real one lacks, and can choose the wrong order."], "structure": {"cell": {"a": 5.23, "c": 8.516}, "sites": [["Fe", "3f", 0.5, 0, 0], ["In", "1b", 0, 0, 0.5], ["Sn", "1a", 0, 0, 0], ["Sn", "4h", "1/3", "2/3", 0.2758]], "relaxed_in": "r²SCAN", "starting_structure": "a calculated one from the Open Quantum Materials Database"}, "values": {"mean_charges_e": {"Fe": -0.02, "In": 0.36, "Sn": -0.06}, "mean_basin_volumes_Å3": {"Fe": 13.4, "In": 28.6, "Sn": 26.6}}, "ground_state": {"method": "r²SCAN", "program": "our DFT code", "energy_above_hull_meV_per_atom": 128, "magnetic_order": "ferromagnetic"}, "run_times": {"this_property": ["Our DFT code, r²SCAN single point with Bader charges (9 atoms, 600 k-points, spin-polarised): 74 s on 4 vCPUs (AMD EPYC)."]}}